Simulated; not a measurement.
{"formula": "MoCoNi4", "space_group": "C2/m", "property": "magnetic ground state among collinear orders", "method": {"name": "r²SCAN", "program": "dft", "known_error": "On metals of V to Ni other than oxides and halides in our tests, it told rightly whether a magnet has a net moment or is an antiferromagnet in 82 of 96, made strong magnets' net moments 14% too large on average, and gave moments to 13 of 22 that have no magnetic order. Its competing phases and elements may have used any of our builds. Put on one zero, their energies agreed within 0.13 meV per atom in nine of ten, but about one magnetic run in fifty ended in another state."}, "notes": ["The moments are spins alone, and a site's is that within a sphere whose radius is about 0.4 of its atom's shortest bond.", "A label such as Ni1 counts that element's sites, in the structure's order.", "Moments that are too large can reverse the polarisation's sign, as they do in iron.", "r²SCAN puts the magnetic metals Cr, Fe and Co too low in energy beside many of their compounds, so one that has been made can seem unstable, most of all where that element is among its competing phases.", "In our tests r²SCAN made most magnetic metals' net moments too large, a few by over half. A weak moment can be several times too large, and even a large one may not be real."], "caution": "Some of these results are doubtful; see the notes after them.", "structure": {"cell": {"a": 4.37, "b": 7.502, "c": 4.382, "beta": 109.25}, "sites": [["Mo", "2a", 0, 0, 0], ["Co", "2d", 0, 0.5, 0.5], ["Ni", "4g", 0, 0.335, 0], ["Ni", "4h", 0, 0.1685, 0.5]], "relaxed_in": "r²SCAN", "starting_structure": "a calculated one from the Alexandria database"}, "values": {"magnetic_order": "ferromagnetic", "kind_of_order_is_decided_in_this_method": true, "net_moment_μB_per_formula_unit": 3.22, "magnetisation_T": 0.55, "site_moments_μB": {"Mo": 0.07, "Co": 1.95, "Ni1": 0.22, "Ni2": 0.48}, "spin_polarisation_at_fermi_level_percent": -49, "list_of_orders": [{"order": "parallel spins", "energy_meV_per_magnetic_atom": 0}, {"order": "spins opposed in none of the Co–Co pairs at 4.34 Å and 1/4 at 4.38 Å", "energy_meV_per_magnetic_atom": 32}, {"order": "spins opposed in none of the Co–Co pairs at 4.34 Å and half at 4.38 Å", "energy_meV_per_magnetic_atom": 51}, {"order": "spins opposed in all of the Co–Co pairs at 4.34 Å and none at 4.38 Å", "energy_meV_per_magnetic_atom": 83}]}, "ground_state": {"method": "r²SCAN", "program": "dft", "energy_above_hull_meV_per_atom": 63}, "notes_on_the_results": {"notes": ["By their coarse meshes of k-points, the list's energies can be several meV off.", "The polarisation is averaged over about 0.1 eV, and is negative since it favours the minority spin.", "This is the lowest state found from ten collinear starts. The list's distances and energies, per Co, are from rougher runs with fewer k-points, on the structure relaxed from parallel spins. With the two compared states relaxed and with the full k-points, the best other state of short period (spins opposed in none of the pairs at 4.34 Å and half at 4.38 Å) lies 52 meV per Co higher. An order that turns over less often, as with two layers up and two down, or unevenly, as with one spin in four, lies closer to parallel spins, at +32 meV per Co in the rougher runs, but isn't counted as the best other state. The list leaves out further states, from +102 up."]}}